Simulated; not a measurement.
{"formula": "SrPdN", "space_group": "P4_2/mmc", "property": "electric field gradients and quadrupole couplings", "method": {"name": "r²SCAN", "program": "dft", "known_error": "In our tests on 74 crystals, 83 quadrupole couplings of various elements lay typically 10% from the measured ones, and within 25% four times in five, though small ones can be far off."}, "notes": ["The gradients are for atoms at rest. Vzz is the tensor's principal value of largest size. A coupling is the size of eQVzz/h, for the isotope's tabulated quadrupole moment Q (Stone, IAEA, INDC(NDS)-0833, 2021)."], "caution": "Some of these results are doubtful; see the notes after them.", "values": {"sites": {"Sr": {"Vzz_1e21_V_per_m2": -3.78, "asymmetry": 0.0, "isotope": "87Sr", "quadrupole_coupling_size_MHz": 27.9, "highest_NQR_line_MHz": 4.64}, "Pd": {"Vzz_1e21_V_per_m2": null}, "N": {"Vzz_1e21_V_per_m2": -1.01, "asymmetry": 0.16, "Vzz_axis": "at right angles to c (towards a neighbouring Pd)", "isotope": "14N", "quadrupole_coupling_size_MHz": 0.499, "highest_NQR_line_MHz": 0.394}}}, "structure": {"cell": {"a": 3.87, "c": 7.501}, "sites": [["Sr", "2e", 0, 0, 0.25], ["Pd", "2b", 0.5, 0.5, 0], ["N", "2c", 0, 0.5, 0]], "relaxed_in": "r²SCAN", "starting_structure": "a calculated one from the Alexandria database"}, "ground_state": {"method": "r²SCAN", "program": "dft", "energy_above_hull_meV_per_atom": 62, "magnetic_order": "none"}, "notes_on_the_results": {"notes": ["In 10²¹ V/m², Vzz comes out as −17.9 (asymmetry 0.10) at Pd. That isn't given as a value, since it's what is left of large parts that cancel, on which our codes have disagreed.", "By Löwdin's projections, N's p orbital along the axis of Vzz holds 1.42 electrons, and the two across it 1.37 each on average. These counts move charge from anions to cations, so they compare only between sites with like neighbours, and to about 0.03 electron. In our tests an imbalance of under 0.2 electron followed the gradient poorly.", "At Sr, a coarser mesh of k-points may change the gradient by up to a quarter, or by 0.04 × 10²¹ V/m² where it is small."]}, "run_times": {"this_property": ["r²SCAN single point with electric field gradients (6 atoms, 3,584 k-points): 10 s on 16 vCPUs (AMD EPYC).", "r²SCAN single point with electric field gradients (6 atoms, 1,690 k-points): 15 s on 4 vCPUs (AMD EPYC).", "r²SCAN single point (6 atoms, 810 k-points): 13 s on 4 vCPUs (AMD EPYC).", "Together these used 4.5 vCPU-minutes."]}}